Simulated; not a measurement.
{"formula": "Cu3GeSe4", "space_group": "I-42m", "property": "optical response and colour of a metal", "method": {"name": "r²SCAN", "program": "dft", "known_error": "In our tests on 21 metals, its reflectance near 633 nm missed the measured one by 4 percentage points in the median, but by 19 to 28 in copper, TiN and AuAl₂, and in an earlier test by 38 in VN."}, "notes": ["The spectrum is that of independent particles, without local fields or spin–orbit coupling. The free electrons' damping isn't calculated, but taken as 0.1 eV. The transitions between bands are smeared by 0.1 eV, and their lifetimes, which would smooth peaks and dips, are left out.", "A reflectance is a flat surface's at normal incidence, and the colour is that of its mirror reflection in daylight. They and ε are means over polarisations. The film is free-standing and has that mean ε, and the sunlight is AM1.5G. The sphere is far smaller than the wavelength, and a value for a range is a mean over photon energy. The dip is the lowest clear local minimum from 390 to 750 nm, and its place is only rough.", "r²SCAN puts the filled d bands of Cu too high, so any transitions from them begin too low, in a true metal by some tenths of an eV.", "The lowest plasmon is taken as the first energy at which ε₁ rises through zero with an ε₂ under 2, or under 5 if that zero is sharp. The strongest peak of energy loss can lie far higher. Over 8 eV ε₁ often grazes zero, so the plasmon can be many eV wide, and another zero could have counted. Its energy hasn't been tested against measurement."], "values": {"unscreened_plasma_energy_of_free_electrons_eV": 3.01, "polarisation_of_plasmon_and_onset": "none, as they are those of the mean ε", "lowest_plasmon_eV": 17.04, "interband_onset_eV": null, "reflectance_percent": {"450 nm": 24, "550 nm": 22, "633 nm": 25, "650 nm": 26}, "permittivity_at_633_nm": {"ε1": 4.1, "ε2": 5.4}, "dip_in_reflectance": {"wavelength_nm": 520, "reflectance_percent": 21}, "interband_ε2": {"0.5 eV": 18, "0.75 eV": 9.1, "1 eV": 3.7, "1.25 eV": 2.2, "1.5 eV": 3.5, "2 eV": 5.1, "3 eV": 4.8, "5 eV": 7.2}, "colour_CIELAB": {"L*": 55, "a*": 5, "b*": -2, "C*": 5}, "sunlight_absorbed_by_an_opaque_piece_percent": 68, "daylight_through_a_10_nm_film_percent": 63, "width_of_hyperbolic_range_eV": 0.0, "absorption_of_a_small_sphere_in_water_um2_per_um3": {"400 to 700 nm": 12, "700 to 1350 nm": 13}, "mean_interband_ε2_from_800_to_2500_nm": 6.6}, "structure": {"cell": {"a": 5.511, "c": 11.101}, "sites": [["Cu", "2a", 0, 0, 0], ["Cu", "4d", 0, 0.5, 0.25], ["Ge", "2b", 0, 0, 0.5], ["Se", "8i", 0.2484, 0.2484, 0.1269]], "relaxed_in": "r²SCAN", "starting_structure": "a calculated one from the Open Quantum Materials Database"}, "ground_state": {"method": "r²SCAN", "program": "dft", "energy_above_hull_meV_per_atom": 0, "magnetic_order": "none"}, "notes_on_the_results": {"notes": ["The mean ε₁ first rises through zero at 1.20 eV, but with an ε₂ of 2.9 that is too damped to count as a plasmon. With such a loss a zero counts only if its width is under a fifth of its energy, and this one's width is 0.28 eV, which depends on the assumed damping. The lowest zero that is sharp, or has little loss, is the plasmon at 17.04 eV.", "Up to 8 eV, the mean ε₂ of the transitions between bands has local peaks of 5.9 at 1.8 eV, 4.8 at 2.9 eV, 7.9 at 4.5 eV and 9.8 at 7.2 eV. It is already over 1 at 0.3 eV, the lowest energy that is looked at, so no onset is given. A clear window, in which it stays under 1 just above the plasmon, is looked for only where the plasmon lies under 5 eV.", "At 633 nm, depending on the polarisation, it reflects 23% across c and 28% along c, a contrast of 5 points.", "Between 0.5 and 5 eV, a small sphere of it in water absorbs with its most prominent peak at 1.08 eV, where its cross-section for each volume is 28 μm² per μm³ and ε is −3.0 + 3.8i for the polarisation that absorbs most. By 5 eV that cross-section has risen further, to 37. The sphere's plasmon needs ε₁ near −3.5 and a small ε₂.", "From 1.16 eV to 1.21 eV, ε₁ is negative for one polarisation and positive for another. But to count as hyperbolic it has to be larger in size than ε₂ in both, and no such range is 0.05 eV wide. Within that stretch it comes nearest at 1.18 eV, where ε is −0.75 + 3.1i across c and 0.54 + 2.8i along c."]}, "run_times": {"this_property": ["r²SCAN single point with independent-particle optics (8 atoms, 392 k-points, 49 empty bands, k·p interpolation between the k-points): 20 min on 4 vCPUs (AMD EPYC)."]}}